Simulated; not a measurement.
{"formula": "CoNi2Pt", "space_group": "I4/mmm", "property": "Bader charges", "method": {"name": "r²SCAN, with Bader's analysis of the density", "program": "our DFT code", "known_error": "In our tests on over 100 crystals, our DFT code's and VASP's mean charges of an element differed by 0.01 e in the median, and by about 0.3 e at most, in perchlorates, where our DFT code's match a calculation with all the electrons."}, "notes": ["A Bader charge is not an oxidation state: in a salt it's usually smaller, and in an alloy it also counts how the atoms share the space.", "Our own script averages the atoms' charges, and gives any maximum of the density on a bond between two like atoms of a non-metal or metalloid to those atoms.", "Electrons between the atoms, as in an electride, count as an atom's unless the density has a maximum there.", "The values leave out spin–orbit coupling.", "The remaining notes are on the crystal's structure and ground state.", "r²SCAN puts the magnetic metals Cr, Fe and Co too low in energy beside many of their compounds, so one that has been made can seem unstable, most of all where that element is among its competing phases.", "r²SCAN can give a metal moments that are too large, or that the real one lacks, and can choose the wrong order."], "caution": "The crystal's structure or ground state is in some doubt; see the notes after the results.", "values": {"mean_charges_e": {"Co": 0.42, "Ni": 0.17, "Pt": -0.76}, "mean_basin_volumes_Å3": {"Co": 10.1, "Ni": 10.4, "Pt": 16.8}}, "structure": {"cell": {"a": 3.62, "c": 7.29}, "sites": [["Co", "2a", 0, 0, 0], ["Ni", "4d", 0, 0.5, 0.25], ["Pt", "2b", 0, 0, 0.5]], "relaxed_in": "r²SCAN", "starting_structure": "a calculated one from the Alexandria database"}, "ground_state": {"method": "r²SCAN", "program": "our DFT code", "energy_above_hull_meV_per_atom": 34, "magnetic_order": "ferromagnetic"}, "notes_on_the_results": {"notes": ["The remaining notes are on the crystal's structure and ground state.", "Another structure of this formula, one from Alexandria in space group I-4m2, lies 16 meV per atom below the crystal."]}, "run_times": {"this_property": ["Our DFT code, r²SCAN single point with Bader charges (4 atoms, 4,500 k-points, spin-polarised): 1.8 min on 4 vCPUs (Intel Xeon)."]}}